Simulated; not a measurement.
{"formula": "Sr4ZnSn8", "space_group": "Pmm2", "property": "plasma frequency and Fermi velocity", "method": {"name": "r²SCAN", "program": "The DFT code and BoltzTraP2 26.3.1", "known_error": "In our tests on 28 metals, its plasma frequencies missed the measured ones by 13% in the median and were mostly too high, most of all in the magnets Fe and FeSn, at 1.7 and 2.6 times the measured."}, "notes": ["BoltzTraP2 interpolated the bands from 118 irreducible k-points. The sums over the Fermi surface are at 300 K, without spin–orbit coupling. The plasma frequency is Drude's, unscreened. All electrons are taken to have one mean free path λ, which isn't calculated. Correlations that make electrons heavier are left out."], "caution": "The crystal's structure or ground state is in some doubt; see the notes after the results.", "structure": {"cell": {"a": 4.461, "b": 4.494, "c": 20.269}, "sites": [["Sr", "1a", 0, 0, 0], ["Sr", "1b", 0, 0.5, 0.4988], ["Sr", "1c", 0.5, 0, 0.2167], ["Sr", "1d", 0.5, 0.5, 0.7139], ["Zn", "1a", 0, 0, 0.7789], ["Sn", "1a", 0, 0, 0.3642], ["Sn", "1a", 0, 0, 0.6481], ["Sn", "1b", 0, 0.5, 0.151], ["Sn", "1b", 0, 0.5, 0.8628], ["Sn", "1c", 0.5, 0, 0.5631], ["Sn", "1c", 0.5, 0, 0.862], ["Sn", "1d", 0.5, 0.5, 0.0646], ["Sn", "1d", 0.5, 0.5, 0.3527]], "relaxed_in": "r²SCAN", "starting_structure": "a calculated one from the Alexandria database"}, "values": {"plasma_frequency_eV": 3.92, "rms_fermi_velocity_1e5_m_per_s": 6.56, "resistivity_times_mean_free_path_1e-16_ohm_m2": 22.7, "lowest_plasma_frequency_eV": 1.1, "highest_plasma_frequency_eV": 4.9, "resistivity_times_mean_free_path_along_best_axis_1e-16_ohm_m2": 15.3, "resistivity_times_mean_free_path_along_worst_axis_1e-16_ohm_m2": 171}, "ground_state": {"method": "r²SCAN", "program": "dft", "energy_above_hull_meV_per_atom": 111, "magnetic_order": "none"}, "notes_on_the_results": {"notes": ["The plasma frequency is 4.90 eV along b, 4.56 along a and 1.10 along c, with a root mean square of 3.92. On their own k-mesh, these sums have 0.43 states per eV and atom at the Fermi level.", "The resistivity times λ is 15.3 × 10⁻¹⁶ Ω m² along b, 16.5 along a and 171 along c, with a harmonic mean of 22.7.", "The remaining notes are on the crystal's structure and ground state.", "The crystal's relaxation moved far from the starting structure."]}, "run_times": {"this_property": ["r²SCAN single point with band energies, 3 runs (13 atoms, 140 k-points): from 21 s (bands at 55 k-points) to 1.9 min (bands at 320 k-points) on 16 vCPUs, summing to 2.7 min.", "BoltzTraP2, band interpolation and Boltzmann transport, 2 runs (13 atoms, 8 bands): 5 s (55 irreducible k-points) and 5 s (118 irreducible k-points) on 4 vCPUs (AMD EPYC).", "Together these used 44 vCPU-minutes."]}}